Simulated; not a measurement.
{"formula": "YbAuIn", "space_group": "P-62m", "property": "surface energy and work function", "of": {"face": "(1 0 -1 0)", "termination": "half a plane of YbAuIn, with In at 1.74 Å beneath it as cut"}, "method": {"name": "r²SCAN on a slab", "program": "dft", "known_error": "In our r²SCAN tests, work functions were 0.2 eV too low on average and up to 0.7 (37 faces of 16 crystals), and five elements' mean surface energies within 21% of measurement; compounds' are untested."}, "notes": ["The surface stress is rough: in our test on one face of a metal, it went from 0.8 to 1.9 N/m with the mesh and the thickness.", "The cut leaves half of one plane on each side, and a face that ends in a whole plane can have very different values.", "The cut breaks 12.9 Yb–Au (3.08 to 3.14 Å), 12.9 Yb–In (3.40 Å), 9.7 Au–In (2.84 to 2.90 Å) and 6.5 In–In (3.49 Å) bonds per nm², for the two new faces together.", "The slab is bare and stoichiometric. A learned potential (PET-OMat) chose its cut and starting positions, from which r²SCAN relaxed it. A reconstruction may have been missed, and no other thickness was tried.", "The values leave out spin–orbit coupling.", "The remaining notes are on the crystal's structure and ground state.", "r²SCAN binds trivalent Yb too weakly, by about 0.6 eV for each Yb atom beyond its usual error, and divalent YbCl₂ by 0.4, in our tests against measurement. It also puts Yb's filled 4f levels too high, which narrows the gap of a compound of divalent Yb or closes it."], "caution": "The crystal's structure or ground state is in some doubt; see the notes after the results.", "values": {"surface_energy_J_per_m2": 1.07, "work_function_eV": 3.71, "tensile_surface_stress_averaged_over_directions_N_per_m": 0.6, "outer_atoms_move_out_from_slab_middle_A": {"Yb": -0.24, "Au": -0.26, "In": 0.18}}, "structure": {"cell": {"a": 7.733, "c": 3.998}, "sites": [["Yb", "3f", 0.4061, 0, 0], ["Au", "1a", 0, 0, 0], ["Au", "2d", "1/3", "2/3", 0.5], ["In", "3g", 0.7397, 0, 0.5]], "relaxed_in": "r²SCAN", "starting_structure": "a measured one from the Crystallography Open Database", "slab": {"atoms": 36, "thickness_A": 13.4, "surface_cell": {"a": 4.0, "b": 15.47, "gamma": 90.0}}}, "ground_state": {"method": "r²SCAN", "program": "dft", "energy_above_hull_meV_per_atom": 0, "magnetic_order": "none"}, "notes_on_the_results": {"notes": ["Another cut of this face gives 1.05 J/m², as the mean of its two sides.", "The remaining notes are on the crystal's structure and ground state.", "Learned potentials relaxed some other structures of this formula and put them higher, and DFT didn't calculate them, so one may still be lower.", "Spin–orbit coupling takes the ground state's density of states at the Fermi level from 0.95 to 1.69 per eV per atom. So large a change may come from a sharp peak, and is then unreliable."]}, "run_times": {"this_property": ["The learned potential PET-OMat, first guess at the structure, which DFT may not use (9 atoms): 6 s on 4 vCPUs (Intel Xeon).", "The learned potential PET-OMat, screening and relaxations of candidate slabs, 3 runs (at most 112 atoms): from 31 s (1 face) to 3.2 min (11 faces) on 16 vCPUs (Intel Xeon), summing to 4.5 min.", "r²SCAN relaxation in a fixed cell, 4 runs (cell with vacuum, 5 steps): from 42 s (27 atoms, 25 k-points) to 2.5 min (36 atoms, 30 k-points) on 16 vCPUs, summing to 5.8 min.", "r²SCAN single point, 5 runs: from 16 s (27 atoms, 49 k-points, cell with vacuum) to 3.2 min (36 atoms, 56 k-points, cell with vacuum) on 16 vCPUs, summing to 8.8 min.", "r²SCAN single point, 3 runs (9 atoms): from 56 s (833 k-points) to 4.2 min (1,176 k-points) on 4 vCPUs (Intel Xeon), summing to 8.7 min.", "Together these used 5.7 vCPU-hours.", "These runs were for 4 cuts of its faces together."]}}